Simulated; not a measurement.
{"formula": "TlGeI3", "space_group": "Pnma", "property": "lattice thermal conductivity", "of": {"temperature_K": 300}, "method": {"name": "the phonons' Boltzmann equation with three-phonon, four-phonon and isotope scattering, and wave-like tunnelling between branches, on forces from r²SCAN+rVV10", "program": "The DFT code, phono3py 4.13 and FourPhonon 1.3, with our own scripts for the force constants", "known_error": "In our tests near 300 K, some in PBEsol, crystals that were too anharmonic for this method or had imaginary modes came out at 0.3 to 4 times the measured value."}, "notes": ["The crystal is taken as perfectly ordered, and any mixing of its elements on one kind of site, as in a solid solution, would usually lower the conductivity, and greatly if their masses differ widely.", "An element's sites are numbered in the order in which the structure lists them.", "Wavevectors q are in the reciprocal axes of the conventional cell.", "The vibrations are calculated without spin–orbit coupling, which can shift them with such heavy atoms.", "The remaining notes are on the crystal's structure and ground state.", "Without spin–orbit coupling, the gap in r²SCAN+rVV10 of a halide of Tl or Pb is typically about 10% too narrow.", "With spin–orbit coupling a gap in r²SCAN+rVV10 is usually too narrow, so it needn't be nearer the real one than the gap without."], "caution": "Some of these results are doubtful; see the notes after them.", "structure": {"cell": {"a": 10.13, "b": 4.364, "c": 16.224}, "sites": [["Tl", "4c", 0.0629, 0.25, 0.172], ["Ge", "4c", 0.3375, 0.25, 0.9406], ["I", "4c", 0.2083, 0.25, 0.7853], ["I", "4c", 0.3364, 0.25, 0.5082], ["I", "4c", 0.4788, 0.25, 0.114]], "relaxed_in": "r²SCAN+rVV10", "starting_structure": "a calculated one from the Materials Project"}, "values": {"conductivity_W_per_m_K": null}, "ground_state": {"method": "r²SCAN+rVV10", "program": "dft", "energy_above_hull_meV_per_atom": 0, "magnetic_order": "none"}, "notes_on_the_results": {"notes": ["The conductivity isn't settled, since at 300 K the calculated widths of its phonons are on average 15.0% of their frequencies, counting none as over 100%, and we trust this perturbation theory only up to 8%. The fitted force constants give no imaginary phonon.", "The solution itself came to 0.31 W/(m K), as a mean over directions. That and the figures below may be far off, and count as no values. In our tests, crystals that were too anharmonic mostly came out at 0.4 to 0.9 times their measured conductivities, but CuI at 4 times. The force constants were fitted to the forces in 70 randomly displaced supercells, with Born charges found by perturbation theory with r²SCAN.", "By direction, the solution came to 0.23 W/(m K) along a, 0.47 along b and 0.22 along c.", "The heat capacity is 1.14 MJ/(m³ K). In displacements as large as classical thermal motion's, the cubic forces are 26% of the harmonic ones. The strongest bonds set that figure, which says little of a loosely held atom. Over all the modes, most of which carry little heat, the phonons' widths are on average 15.0% of their frequencies. Four-phonon collisions make 22% of the scattering of those that carry the heat.", "Half of the heat is carried by phonons below 26 cm⁻¹, and nine tenths below 107, in a spectrum that reaches 170. Half is carried by free paths of over 1.2 nm, in modes that hold 1.9% of the heat capacity. Half is carried by phonons that are faster than 1.1 km/s, and half by those that live longer than 1.5 ps. These medians follow whichever modes still carry the heat, so more scattering can raise them. Those figures are of the mean over directions. In the worst one, half of the heat is carried by modes that hold 0.17% of the heat capacity, and the carriers' velocities have a median component that way of 1.1 km/s, and their lifetimes a median of 4.2 ps. In the best, those are 3.6%, 0.99 km/s and 0.73 ps.", "By frequency, in steps of 20 cm⁻¹ from zero, the shares of the heat are 43, 14, 11, 10, 8, 7 and 3%, with 4% above 140. By branch, counted from the lowest at each wavevector, the first 6 carry 18, 13, 7, 6, 5 and 1%, and the other 54 together 49%.", "These are the 8 modes with the largest shares of the heat on this mesh of 315 wavevectors, each with its number of equivalent wavevectors, its frequency, speed and lifetime, and their joint share: branch 1 at q = (1/7, 1/15, 0), ×4, 7 cm⁻¹, 1.0 km/s, 32 ps, 3.0%; branch 4 at q = (0, 0, 1/3), ×2, 17 cm⁻¹, 2.3 km/s, 6.5 ps, 2.6%; branch 3 at q = (1/7, 0, 0), ×2, 9 cm⁻¹, 1.8 km/s, 17 ps, 2.5%; branch 1 at q = (0, 1/15, 0), ×2, 7 cm⁻¹, 1.4 km/s, 24 ps, 2.2%; branch 3 at q = (0, 1/15, 0), ×2, 12 cm⁻¹, 2.3 km/s, 8.6 ps, 2.1%; branch 1 at q = (1/7, 1/15, 1/3), ×8, 11 cm⁻¹, 1.2 km/s, 7.5 ps, 2.0%; branch 2 at q = (0, 1/15, 1/3), ×4, 12 cm⁻¹, 1.3 km/s, 10 ps, 1.9%; branch 2 at q = (1/7, 0, 0), ×2, 8 cm⁻¹, 1.6 km/s, 17 ps, 1.9%. The modes nearest Γ also stand for the longer waves that the mesh misses, so their shares, and those of the lowest frequencies, depend on the mesh. The four-phonon rates are sampled at random, so the lifetime and share of a mode that is scattered mostly that way can be far off.", "It would be 13% higher without four-phonon scattering, the same with one isotope of each element, and the same by relaxation times, which treat every collision as resisting the flow. Tunnelling between modes gives 60% of it, or 0.19 W/(m K), which is left out of the shares of the heat above. Our own correction for the longest sound waves, which phono3py's mesh samples poorly, gives 5% of the conductivity. In grains of 100 nm, whose walls scatter every phonon, it is 0.30 W/(m K), or 97% as much. That includes 0.19 W/(m K) of tunnelling, which was calculated again with the walls' scattering added to the modes' widths. Of the heat in those grains, tunnelling aside, half is carried below 33 cm⁻¹ and nine tenths below 110, and the lowest three branches carry 35%. With tunnelling, the conductivity within such a grain is 0.23 W/(m K) along a, 0.46 along b and 0.21 along c. Tunnelling isn't calculated again for the mean values without four-phonon scattering and with one isotope of each element, but is held at 0.19 W/(m K).", "By the fitted force constants, the lowest optical mode at Γ is 15 cm⁻¹, moving the atoms mostly along a, with 82% of its kinetic energy on Tl and 17% on I (15% on I1); and the lowest mode of the waves that double the cell, at q = (0, 0, 1/2), is 13 cm⁻¹, moving the atoms mostly along a, with 54% of its kinetic energy on Tl and 39% on I (18% on I1 and 12% on I2). Under 40 cm⁻¹ the fit can be off by tens of cm⁻¹, and can hide a weak instability. A mode can be low because its atoms are heavy, so these shares needn't show which atom is held most loosely.", "At 300 K its phonons are strongly damped. Heat then also shifts their frequencies, which is left out, and can change the value by a third or more.", "A separate calculation of its harmonic spectrum, by frozen waves, found no imaginary mode at its own wavevectors.", "The remaining notes are on the crystal's structure and ground state.", "Only estimates put some other structures of this formula higher, so one may still be lower. They rest partly on a stored DFT result in the DFT code's r²SCAN, shifted by a fit to the scale of the DFT code's r²SCAN+rVV10, and partly on a structure that a learned potential relaxed, and DFT didn't.", "The ground state's band edges weren't searched for again with spin–orbit coupling, so its gap with that may be too wide."]}, "run_times": {"this_property": ["Drawing of randomly displaced supercells: 1 s on 4 vCPUs (AMD EPYC).", "r²SCAN+rVV10 single point, 74 runs: from 13 s (100 atoms, 1 k-point) to 70 s (100 atoms, 4 k-points) on 16 vCPUs, summing to 37 min.", "r²SCAN DFPT permittivity and Born charges with their ground state (20 atoms, 30 k-points, further k-points of its own for the field's response): 69 s on 16 vCPUs (AMD EPYC).", "phono3py and FourPhonon, phonon Boltzmann transport with three-phonon scattering and randomly sampled four-phonon processes, after a fit of force constants to given forces (20 atoms, 315 three-phonon q-points): 3.9 min on 16 vCPUs (Intel Xeon).", "Together these used 11 vCPU-hours."]}}